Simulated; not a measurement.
{"formula": "Y12Co6Pb", "space_group": "Im-3", "property": "orbital make-up of the electronic states", "method": {"name": "r²SCAN, with Löwdin's projections of the states", "program": "our DFT code", "known_error": "In our tests on 61 crystals, our DFT code and VASP agreed within 0.05 eV on a centre and 1 point on a share nine times in ten, but another choice of orbitals often changes a share by 10 to 60% of itself, and typically moves a centre by 0.1 eV, or by 0.3 for an early metal's d and 0.7 for a metal's p."}, "notes": ["Our DFT code projects the states on free atoms' orbitals, made orthogonal by Löwdin's method, and our own script averages over energy, so counts and shares are approximate.", "A shell's centre is the mean energy of the middle 80% of its filled states, over all its element's atoms, and its marks are the means around their 10% and 90% points. Its count includes its share of the bonds, so a formally empty shell has one too.", "Energies are from the Fermi level, and states are counted down to −12 eV, or −17 for Y 4d, Pb 6s and Pb 6p. A shell may have gaps between its marks, so its centre is a mean and needn't be a level. Weight in a distant band can pull a mark far out, and the centre too.", "Densities of states are of both spins, and are converged to about 5%, except beside narrow peaks and in dips. Those at the Fermi level are averaged over about 0.1 eV, so beside a steep edge they take in its tail.", "The rest of the states lies in shells that aren't named, such as most elements' outer s, or in no orbital, as between the atoms. Most metals' empty p shells aren't projected on, so their neighbours' counts and shares take in part of that weight.", "The d shell of Y is wide enough to take in part of the neighbours' states, so its weight in the filled states and at the Fermi level can be too high.", "These states are calculated without spin–orbit coupling, which would split Pb 6p.", "The remaining notes are on the crystal's structure and ground state.", "r²SCAN puts the magnetic metals Cr, Fe and Co too low in energy beside many of their compounds, so one that has been made can seem unstable, most of all where that element is among its competing phases.", "r²SCAN can give a metal moments that are too large, or that the real one lacks, and can choose the wrong order."], "values": {"filled_shells": {"Y 4d": {"electrons_per_atom": 2.1, "centre_eV": -1.48, "lower_mark_eV": -3.1, "upper_mark_eV": -0.3}, "Co 3d": {"electrons_per_atom": 7.9, "centre_eV": -1.77, "lower_mark_eV": -3.0, "upper_mark_eV": -0.7}, "Pb 6s": {"electrons_per_atom": 1.5, "centre_eV": -8.79, "lower_mark_eV": -8.8, "upper_mark_eV": -7.4}, "Pb 6p": {"electrons_per_atom": 3.3, "centre_eV": -2.02, "lower_mark_eV": -3.3, "upper_mark_eV": -0.7}}, "states_at_the_fermi_level_per_eV_per_atom": 0.51, "mean_states_per_eV_per_atom_in_ranges_from_the_fermi_level": {"−1.5 to 0 eV": 1.25, "−0.3 to 0 eV": 0.77, "0 to 0.3 eV": 0.52, "0 to 1.5 eV": 1.01}, "shares_at_the_fermi_level_percent": {"Y 4d": 59, "Co 3d": 27, "Pb 6p": 1, "the rest": 14}, "states_at_the_fermi_level_per_eV_per_atom_of_its_element": {"Y 4d": 0.48, "Co 3d": 0.43, "Pb 6s": 0.004, "Pb 6p": 0.093}}, "structure": {"cell": {"a": 9.744}, "sites": [["Y", "24g", 0, 0.1935, 0.3032], ["Co", "12e", 0.1105, 0, 0.5], ["Pb", "2a", 0, 0, 0]], "relaxed_in": "r²SCAN", "starting_structure": "a calculated one from the Materials Cloud three-dimensional crystals database, as copied in the data set Massive Atomic Diversity"}, "ground_state": {"method": "r²SCAN", "program": "our DFT code", "energy_above_hull_meV_per_atom": 13, "magnetic_order": "ferrimagnetic"}, "notes_on_the_results": {"notes": ["Within 1.5 eV of the Fermi level the density of states, per eV and atom and averaged over about 0.1 eV, is highest (1.78) at −1.10 eV. It stays above half of that from −2.58 to −0.23 eV, which reaches beyond those 1.5 eV. Within 1.5 eV of the Fermi level it is lowest (0.46) at +0.10 eV."]}, "run_times": {"this_property": ["Our DFT code, r²SCAN single point with density of states (19 atoms, 5×5×5 k-mesh, 10×10×10 k-mesh for the density of states, spin-polarised): 2.1 min on 16 vCPUs (Intel Xeon)."]}}